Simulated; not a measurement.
{"formula": "Cd2ZnSe3", "space_group": "Imm2", "property": "point defect", "of": {"defect": "N on Se's site", "site": ["Se", "2b", 0, 0.5, 0.7237]}, "method": {"name": "r²SCAN+rVV10 supercell at one k-point, searched from several starting structures in PBEsol, corrected for its size, and set against HSE06's band edges", "program": "VASP 6.6.1, with our DFT code for the band edges and the permittivity, and pydefect 0.10.1 for the correction", "known_error": "Twenty-four acceptors' levels were 0.26 eV from measured ones on average, and mostly too deep, and localised holes were up to 0.8 eV too deep; formation energies were 0.5 eV off for Schottky and Frenkel pairs, nearly all in halides, and a like calculation of neutral oxygen vacancies was 0.8 eV off."}, "notes": ["Charges from +3 to −1 were calculated, in a supercell of 48 atoms whose images lie 10.3 Å apart. There, at one mean-value k-point, away from Γ, VASP relaxed 18 defect structures with PBEsol, and then, with r²SCAN+rVV10, the best at each charge that the defect held. A relaxation stops, often at its first step in the second functional, once it is predicted to gain under 4 meV more in the first or 8 meV in the second, and that gain is counted. One that runs out of steps may have up to 50 meV left. The size correction (after Kumagai and Oba) uses a static permittivity of 9.7 to 9.9 by axis. Of two sites it is on the one that is lowest at a charge of −1, by 0.03 eV in PBEsol. Its other charges were started only there, and on another site its levels may differ.", "N₂ is taken as no richer than at 1000 K and 1 bar, and all else is at 0 K.", "Only the nearest neighbours are listed, so longer bonds may be left out.", "The remaining notes are on the crystal's structure and ground state.", "The gap in r²SCAN+rVV10 is typically 20 to 30% too narrow, by our tests."], "caution": "Some of these results are doubtful; see the notes after them.", "values": {"host_band_gap_eV": 1.71, "stable_charges": [0, -1], "further_charges_may_be_stable": true, "transition_levels": [{"charges": "0/-1", "above_valence_band_eV": 0.11, "below_conduction_band_eV": 1.59, "kind": "hole localised at the defect"}], "formation_energy_with_fermi_level_at_valence_band_top_eV": {"+1": 3.89, "0": 3.25, "-1": 3.37}, "formation_energy_with_fermi_level_in_mid_gap_eV": 2.51, "growth_for_these_energies": {"favours_the_defect": "most", "chemical_potentials_from_elements_at_0_K_eV": {"N": -1.03, "Se": -1.45}, "in_equilibrium_with": ["the phases into which the crystal would decompose, in its place", "elemental Cd", "N₂ gas at 1000 K and 1 bar", "solid CdSe from the Materials Project"]}, "unpaired_electrons": {"0": 1, "-1": 0}}, "structure": {"cell": {"a": 4.179, "b": 12.61, "c": 5.976}, "sites": [["Cd", "4d", 0, 0.3367, 0], ["Zn", "2a", 0, 0, 0.0014], ["Se", "2b", 0, 0.5, 0.7237], ["Se", "4d", 0, 0.1586, 0.7676]], "relaxed_in": "r²SCAN+rVV10", "starting_structure": "a calculated one from the Alexandria database"}, "ground_state": {"method": "r²SCAN+rVV10", "program": "our DFT code", "energy_above_hull_meV_per_atom": 8, "magnetic_order": "none"}, "notes_on_the_results": {"notes": ["Aligned by the mean electrostatic potential, HSE06's valence-band top lies 0.29 eV below r²SCAN+rVV10's, and its conduction-band bottom 0.25 eV above r²SCAN+rVV10's, whose gap is 1.18 eV with the supercell's settings. Unless it is said below, a deep level stays put while those edges move, so its depth changes by that edge's shift.", "At the level (0/−1) the hole is localised on a single Se (one with 2 Cd and 2 Zn neighbours). Its energy is taken from the orbital that it empties, in the distorted cell with that orbital filled, since r²SCAN would spread it out, and moves with the valence-band top from r²SCAN to HSE06. It isn't known whether the defect can turn positive, since no starting structure put a second hole into the first one's distortion.", "At a charge of −1, it has 2 Zn at 1.95 Å and 2 Cd at 2.20 Å, where Se had 2 Zn at 2.48 Å and 2 Cd at 2.64 Å. At a charge of 0 the defect has the localised hole. 62% of its orbital is on one Se, with 13% in all on two more Se nearby. The first Se's 2 bonds to Zn, of 2.50 to 2.67 Å, change by between −0.03 and +1.03 Å, and its 2 bonds to Cd, of 2.64 Å, lengthen by 0.04 Å. The Se moves 0.59 Å relative to those neighbours.", "At a charge of +1 it or the atoms near it can rearrange, but the best such structure that was found misses being stable by 0.64 eV where it comes nearest: it has 2 Zn at 2.01 Å, 1 Se at 2.01 Å and 1 Cd at 2.26 Å, where Se had 2 Zn at 2.48 Å and 2 Cd at 2.64 Å (of which 1 Cd is now 4.30 Å away), and lies 1.1 Å off the site, and one Se atom has moved 1.0 Å towards the defect's site.", "These energies put the crystal 8 meV per atom above its competing phases of other formulas, which is within the functional's error, so it is taken as level with them, which narrows the chemical potentials' range or fixes them.", "These further numbers aren't settled. The distortion that traps the hole costs 0.66 eV, so that its light would peak at 0.94 eV."]}, "run_times": {"this_property": ["Our DFT code, r²SCAN single point, 2 runs (6 atoms): 7 s (64 k-points) and 7 s (243 k-points) on 4 vCPUs.", "Our DFT code, r²SCAN single point with band energies (6 atoms, 64 k-points, bands at 78 k-points): 6 s on 16 vCPUs (AMD EPYC).", "Our DFT code, r²SCAN single point with band energies, 2 runs (6 atoms, bands at 4 k-points): 8 s (64 k-points) and 11 s (135 k-points) on 4 vCPUs.", "Our DFT code, HSE06 single point (6 atoms, 135 k-points): 52 s on 16 vCPUs (AMD EPYC).", "Our DFT code, r²SCAN DFPT Γ-point phonons, permittivity and Born charges with their ground state (6 atoms, 144 k-points, 576-point k-mesh for the density and further k-points of its own for the field's response): 87 s on 16 vCPUs (AMD EPYC).", "pydefect, finite-size charge corrections, 28 runs: 2 to 4 s each on 4 vCPUs, summing to 71 s.", "Its runs, timed or not, include those on the perfect crystal, and any on an element, but not those behind its hull of competing phases."]}}